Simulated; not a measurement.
{"formula": "La2Co3Sn5", "space_group": "Ibam", "property": "relaxed structure and formation energy", "method": {"name": "r²SCAN", "program": "dft", "known_error": "On magnetic metals in our tests, it missed measured formation enthalpies by 0.08 eV per atom and volumes by 2% on average. Its competing phases and elements may have used any of our builds. Put on one zero, their energies agreed within 0.13 meV per atom in nine of ten, but about one magnetic run in fifty ended in another state."}, "notes": ["The values with spin–orbit coupling rest on a further run, with no atom moved and the spins started along c. All the others leave it out.", "The hull is built from a list of measured and predicted phases of these elements, in the same method. Most of those were relaxed by a learned potential and then loosely by DFT, which in a few left the potential's cell as it was.", "In our tests the cohesive energies of 22 transition metals missed by 0.4 eV per atom on average, and a compound carries its elements' errors in proportion.", "The states at the Fermi level are averaged over about 0.1 eV.", "A label such as Co1 counts that element's sites, in the structure's order.", "The formation energy is relative to double hcp La, ferromagnetic fcc Co (lower in r²SCAN than its usual form) and grey Sn.", "Our list of phases has no other structure of this formula, so none was compared.", "r²SCAN puts the magnetic metals Cr, Fe and Co too low in energy beside many of their compounds, so one that has been made can seem unstable, most of all where that element is among its competing phases. In our tests, the formation energies of CoSb, Co₂P, Zr₂Co, HfCo₂, FeGe, FeSi and Cr₃Si lay about 0.1 to 0.2 eV per atom above measured ones, but those of Pt's alloys with Cr or Fe (CrPt₃, FePt, FePt₃ and Fe₃Pt) lay about as far below. r²SCAN puts grey tin, the reference for Sn, about 0.1 eV per atom too far below white tin, the metal (against the real difference in Mehl et al., arXiv:2010.07168). So a metal's formation energy can be about 0.1 eV too high for each Sn atom, as our fit to measured intermetallics also finds, with a wide scatter. That changes its energy above the hull only where elemental Sn is a competing phase.", "r²SCAN can give a metal moments that are too large, or that the real one lacks, and can choose the wrong order."], "caution": "Some of these results are doubtful; see the notes after them.", "values": {"formation_energy_eV_per_atom": -0.369, "energy_above_hull_meV_per_atom": 79, "cohesive_energy_eV_per_atom": 4.2, "band_gap_eV": 0.0, "states_at_fermi_level_per_eV_per_atom": 0.54, "unenhanced_sommerfeld_coefficient_mJ_per_K2_per_mol_of_atoms": 1.28, "density_g_per_cm3": 7.92, "volume_Å3_per_atom": 21.97, "magnetic_order": "antiferromagnetic", "kind_of_order_is_decided_in_this_method": false, "net_moment_μB_per_formula_unit": 0.0, "formation_energy_with_spin_orbit_eV_per_atom": -0.37, "band_gap_with_spin_orbit_eV": 0.0, "states_at_fermi_level_with_spin_orbit_per_eV_per_atom": 0.54, "dimensions_of_bonding": 3, "is_polar": false, "nearest_neighbours_Å": {"Co–Sn": 2.49, "La–Sn": 3.18}, "neighbours": {"La": "10 Sn at 3.18 to 3.55 Å and 5 Co (1 at 3.32, 2 at 3.49 and 2 at 3.65 Å)", "Co1": "6 Sn (4 at 2.64 and 2 at 3.13 Å), 2 Co at 3.20 Å and 4 La at 3.65 Å", "Co2": "5 Sn (1 at 2.49, 2 at 2.54 and 2 at 2.65 Å) and 3 La (1 at 3.32 and 2 at 3.49 Å)", "Sn1": "4 Co at 2.65 Å, 4 Sn (2 at 3.20 and 2 at 3.31 Å) and 4 La at 3.51 Å", "Sn2": "3 Co (2 at 2.54 and 1 at 3.13 Å, the nearest two 103° apart), 5 Sn (2 at 3.01, 2 at 3.20 and 1 at 3.31 Å) and 4 La (2 at 3.40 and 2 at 3.46 Å)", "Sn3": "3 Co (1 at 2.49 and 2 at 2.64 Å), 2 Sn at 3.01 Å and 4 La (1 at 3.18, 2 at 3.41 and 1 at 3.55 Å)"}, "lowest_mixture_of_other_formulas": [{"formula": "La2Sn5", "space_group": "Cmmm", "share_of_atoms": 0.7, "formation_energy_eV_per_atom": -0.641, "structure_is_from": "the Materials Project"}, {"formula": "Co", "share_of_atoms": 0.3}], "energy_above_that_mixture_meV_per_atom": 79}, "structure": {"cell": {"a": 10.66, "b": 12.883, "c": 6.399}, "sites": [["La", "8j", 0.2418, 0.3622, 0], ["Co", "4a", 0, 0, 0.25], ["Co", "8j", 0.1116, 0.6351, 0], ["Sn", "4b", 0.5, 0, 0.25], ["Sn", "8g", 0, 0.2427, 0.25], ["Sn", "8j", 0.16, 0.0951, 0]], "relaxed_in": "r²SCAN", "before_relaxation": {"source": "a guess, made by putting other elements into a known structure and scaling its cell", "space_group": "C2/c", "cell": {"a": 12.28, "b": 12.972, "c": 6.35, "beta": 119.12}, "sites": [["La", "8f", 0.2333, 0.1392, 0.2354], ["Co", "4e", 0, 0.5039, 0.25], ["Co", "8f", 0.1014, 0.1399, 0.6181], ["Sn", "4e", 0, 0.0075, 0.25], ["Sn", "4e", 0, 0.2718, 0.25], ["Sn", "4e", 0, 0.7173, 0.25], ["Sn", "8f", 0.1681, 0.4077, 0.1704]]}}, "notes_on_the_results": {"notes": ["DFT reaches this structure both by itself and after a learned potential has taken the relaxation's first steps. No distortion of lower symmetry was looked for, except any that an order of spins or orbitals brings, so the crystal may be unstable against one.", "The crystal's relaxation began in space group C2/c with 20 atoms in the primitive cell, and ended within 0.03 Å of the higher symmetry of space group Ibam.", "The relaxed crystal is itself among the listed phases, one built by analogy with a form of La₂Rh₃Sn₅.", "The magnetic order is undecided, since the lowest states are too close to rank with confidence.", "In its magnetic order, a distortion shifts atoms by up to 0.01 Å, which is averaged out in the structure that is given."]}, "run_times": {"relaxation_and_ground_state": ["The learned potential PET-OMat, first guess at the structure, which DFT may not use (20 atoms): 12 s on 4 vCPUs (Intel Xeon).", "r²SCAN single point, 2 runs (20 atoms, 24 k-points, spin-polarised): 75 to 83 s each on 4 vCPUs (Intel Xeon).", "r²SCAN single point, 26 runs: from 16 s (20 atoms, 96 k-points, light settings) to 4.2 min (40 atoms, 48 k-points, spin-polarised, light settings) on 16 vCPUs (Intel Xeon), summing to 38 min.", "r²SCAN relaxation, 12 runs: from 57 s (20 atoms, 90 k-points, 9 steps) to 10 min (40 atoms, 112 k-points, spin-polarised, 4 steps) on 16 vCPUs (Intel Xeon), summing to 41 min.", "r²SCAN single point, with its SCF unconverged (20 atoms, 96 k-points, spin-polarised, light settings): 12 min on 16 vCPUs (Intel Xeon).", "r²SCAN single point (20 atoms, 96 k-points, spin-polarised, light settings): 6.8 min on 32 vCPUs (Intel Xeon).", "r²SCAN single point (20 atoms, 24 k-points, spin-polarised): 3.7 min on 16 vCPUs (Intel Xeon).", "r²SCAN single point with band energies (40 atoms, 112 k-points, bands at 100 k-points, spin-polarised): 9.3 min on 16 vCPUs (Intel Xeon).", "r²SCAN single point with density of states (40 atoms, 45 k-points, 360-point k-mesh for the density of states, spin-polarised): 9.6 min on 16 vCPUs (Intel Xeon).", "r²SCAN+SOC single point with density of states (40 atoms, 45 k-points, 360-point k-mesh for the density of states): 18 min on 16 vCPUs (Intel Xeon).", "Together these used 39 vCPU-hours."]}}